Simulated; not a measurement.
{"material": "amorphous Si₅₉Sr₃₃Ca₈ oxynitride with 49% N", "nominal_atomic_percent": {"Ca": 3.51, "N": 27.48, "O": 28.6, "Si": 25.91, "Sr": 14.49}, "how_its_cells_were_made": "The learned potential PET-MAD-S 1.6 cooled 6 melts of about 102 atoms (starting temperature 3500 to 4200 K) at 77 to 92 K/ps, with its pressure corrected to DFT's, to 45% of their starting temperature, and then to 300 K in a few ps. VASP, in r²SCAN+rVV10 without spin, then relaxed each glass's atoms and volume at 0 K. Springs kept the hot anions from pairing. So fast a quench leaves more disorder than a real glass has, and the composition may really crystallise or unmix.", "cell": "Number 5 of 6. One cell's values scatter about the glass's.", "atoms_in_the_cell": {"Ca": 4, "N": 28, "O": 29, "Si": 26, "Sr": 15}, "structure": {"method": "A learned potential's quench, last relaxed in r²SCAN+rVV10 by our DFT code.", "cubic_cell_side_angstrom": 11.267, "positions_angstrom": {"Ca": [[1.72, 10.67, 7.18], [11.09, 6.0, 8.11], [9.32, 0.4, 6.37], [8.22, 6.94, 6.94]], "N": [[9.19, 7.11, 9.33], [3.9, 4.77, 6.35], [10.85, 2.57, 5.35], [9.16, 9.28, 7.7], [9.11, 5.44, 0.54], [6.08, 6.28, 7.71], [9.74, 9.62, 10.57], [1.33, 3.88, 7.19], [0.54, 1.49, 11.07], [8.84, 0.98, 3.67], [8.46, 2.21, 7.94], [2.4, 1.44, 6.14], [8.94, 3.78, 4.2], [2.24, 6.1, 8.48], [10.53, 3.86, 9.29], [3.37, 6.19, 2.3], [10.22, 11.14, 1.45], [6.43, 5.13, 5.12], [10.72, 2.2, 2.35], [0.39, 1.57, 7.93], [9.39, 4.76, 6.94], [7.59, 10.02, 1.21], [7.95, 4.64, 9.38], [1.77, 0.28, 1.97], [6.0, 3.75, 7.77], [0.52, 8.42, 8.32], [3.51, 1.78, 3.61], [4.52, 0.67, 1.31]], "O": [[11.1, 10.08, 6.04], [0.89, 7.28, 3.69], [9.81, 8.61, 1.99], [1.76, 8.44, 1.68], [2.56, 8.05, 10.14], [5.25, 9.04, 0.04], [7.11, 5.94, 2.65], [7.29, 9.17, 9.78], [1.96, 3.25, 9.76], [2.7, 2.66, 0.98], [7.31, 10.9, 5.56], [3.04, 8.72, 7.6], [6.93, 2.54, 5.61], [6.01, 0.1, 10.43], [10.73, 7.48, 6.06], [6.38, 3.27, 3.15], [2.59, 10.43, 4.77], [5.56, 5.53, 10.31], [0.81, 6.0, 1.31], [8.27, 7.16, 4.68], [1.87, 6.34, 5.88], [4.81, 0.27, 5.31], [6.0, 1.02, 7.47], [3.3, 0.98, 10.2], [5.85, 7.79, 4.03], [8.34, 1.84, 0.86], [5.47, 9.62, 6.99], [5.25, 2.67, 10.6], [11.01, 5.25, 4.77]], "Si": [[2.09, 7.83, 8.58], [5.94, 11.0, 6.39], [2.45, 5.23, 7.03], [7.22, 3.69, 4.46], [3.13, 1.32, 2.06], [6.58, 9.95, 11.11], [0.62, 3.1, 8.65], [9.92, 2.3, 3.9], [9.28, 9.76, 0.92], [1.87, 6.9, 2.21], [2.11, 1.98, 10.84], [10.7, 8.89, 7.11], [8.89, 8.83, 9.34], [0.98, 2.28, 6.44], [4.92, 1.18, 11.03], [8.8, 5.81, 10.28], [6.34, 5.07, 8.94], [6.93, 2.39, 7.27], [9.23, 1.15, 2.0], [0.5, 6.63, 5.12], [3.23, 0.69, 4.87], [6.87, 6.52, 4.14], [9.08, 3.77, 8.32], [5.53, 5.06, 6.64], [0.34, 0.92, 1.4], [10.01, 4.15, 5.52]], "Sr": [[11.03, 3.94, 0.56], [8.02, 9.42, 3.79], [0.62, 9.82, 3.41], [3.99, 4.24, 3.79], [6.13, 0.92, 3.28], [3.87, 2.45, 8.04], [9.64, 6.27, 2.72], [5.12, 8.25, 8.91], [5.45, 7.28, 1.59], [0.13, 7.87, 11.06], [9.64, 0.88, 9.93], [7.0, 3.86, 0.77], [3.02, 9.94, 0.35], [3.94, 8.44, 5.39], [3.15, 5.35, 10.86]]}}, "density": {"method": "The volume that VASP's r²SCAN+rVV10 gave after the learned potential's quench.", "known_error": "It was 4% from the measured density (root mean square) in 45 oxide glasses and dense films.", "g_per_cm3": 3.55}, "thermal_conductivity": {"method": "Calculated by the harmonic theory of Allen and Feldman, in r²SCAN+rVV10 without spin, by our plane-wave PAW DFT code. That relaxed the cell's atoms again at its volume, to 0.003 eV/Å, and found its force constants by perturbation theory, at 500 eV and Γ. They were interpolated to 4×4×4 wavevectors, with the long-ranged forces of the Born charges. A mode's diffusivity sums its couplings to the others by the heat flux, and we gave that sum's delta function a Gaussian's standard deviation of 1.3 meV, which is four spacings of the lower half of the modes. The modes have Bose–Einstein statistics, and the structure is frozen at every temperature. Anharmonicity, the long free paths of sound waves, any electrons' heat and a film's interfaces are left out.", "known_error": "It usually reads low, and it failed its check on films. For about 55 bulk oxide glasses at room temperature, it gave a median 0.8 of the measured value, and 0.65 to 1.1 for eight in ten. About a quarter of those were measured as diffusivities, which we multiplied by our own heat capacities. For 19 oxide and nitride films the median was 0.8 too, but that range was 0.5 to 1.6, and it predicted the changes between one laboratory's films no better than assuming none. In–Zn and In–Ga–Zn oxides read 0.45 to 0.75, and no oxide of Hf or Zr could be checked. Other temperatures are nearly unchecked, and the cold values can be much lower still, as Si₃N₄'s was at 100 K.", "at_300_k_w_per_m_k": 0.708, "along_x_y_and_z_at_300_k_w_per_m_k": [0.767, 0.657, 0.702], "by_temperature_w_per_m_k": {"100 K": 0.38, "150 K": 0.509, "200 K": 0.597, "250 K": 0.661, "300 K": 0.708, "400 K": 0.772, "500 K": 0.81, "600 K": 0.835}}, "dielectric_response": {"method": "Perturbation theory in r²SCAN+rVV10 by our DFT code, on a shifted 2×2×2 mesh, with the ions' part from the harmonic modes at Γ. One soft mode can dominate that part in a cell.", "known_error": "These weren't themselves checked against measurements. In 356 oxide cells both constants were a median 2% above those of a method in VASP, whose static constant erred by about 25% against measured oxides. That one was 1.6 to 1.8 times too high for five of nine films with much La or Zr, and only 0.4 to 0.6 of the four highest measured constants, those of Nb₂O₅, SrTa₂O₆, LaLuO₃ and a bismuth borate.", "electronic_dielectric_constant": 3.38, "static_dielectric_constant": 10.6, "mean_born_charges_e": {"Ca": 2.3, "N": -2.32, "O": -1.99, "Si": 2.96, "Sr": 2.45}}, "run_times": ["r²SCAN+rVV10 relaxation, perturbation theory with a field and Allen–Feldman sums in our DFT code (102 atoms): 483 s on 16 vCPUs (AMD EPYC)."]}